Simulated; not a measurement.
{"material": "amorphous SiO₂/largely crystalline HfO₂ with an oxide layer of 50% Al and 50% Mg", "family": "dipole layers between amorphous silica and largely crystalline hafnia", "design": {"dopant": "Al", "codopant": "Mg", "share": 50}, "added_cations_1e14_per_cm2": {"Al": 3.63, "Mg": 3.63}, "method": "Learned potentials made this structure. NEP89 quenched the two films, and PET-MAD relaxed them, and then, with every mass set to 25 u, melted the middle of the stack at 5000 K, held it at 3200 K for 4.5 ps, cooled it to 1400 K in 9 ps and then to 100 K, and relaxed it. r²SCAN at 500 eV (PAW, Γ point, dipole correction) then relaxed it for up to 12 steps, towards 0.12 eV/Å. Atoms tagged 0 stayed where the potentials put them, and those tagged 2 moved as one body. The undoped stacks' and crystalline oxides' values were calculated beforehand in the DFT code, with the same PAW files. A threshold shift is the vacuum step of a blank, which is the same stack with a layer of HfO₂, less this stack's.", "check_against_measurements": "This method missed its check: for six elements, differences between mean shifts were 0.32 V off, where 0.25 was allowed and predicting no change gives 0.44. That supports a large change's direction, and not its size. The other quantities are unchecked. Measured with Al alone, in other stacks: +40 mV for each 10¹⁴/cm² (Suarez-Segovia et al., IEEE Electron Device Letters), and +0.12 V for 0.56 nm of its oxide (Zheng et al., IEEE Transactions on Electron Devices, 2022).", "limits": "There is no silicon channel, gate metal or fixed charge, and the layer was put at the interface by hand. The potentials have no explicit long-range electrostatics. PET-MAD's energies favour large dipoles more than r²SCAN's do, so it probably exaggerates differences between layers. The slab's free faces can set its gap. The melt's height is fixed by an assumed volume for each oxide, which the added thickness mostly repeats.", "note": "This is one small glass. Its step scatters from glass to glass by 0.6 to 1.2 V, depending on the layer, so only the mean of many is a prediction. A state's shares are as the DFT code divides it among the atoms, and another division would give other shares.", "zero_of_the_shifts": "The blank only adds HfO₂ to HfO₂, which should shift nothing, yet its vacuum step lies 0.26 ± 0.05 V from that of the stack with no layer, for an unknown cause. So the zero of these shifts is unsure by about that much, and those from the blank were mostly more negative than the measured ones.", "threshold_shift_of_all_cells_V": {"mean": -0.264, "standard_error": 0.083, "cells": 128, "mean_from_the_stack_with_no_layer": 0.0}, "r2SCAN": {"vacuum_step_hafnia_less_silica_eV": -0.163, "slab_gap_eV": 3.972, "highest_filled_state_shares": {"O": 0.96, "Si": 0.0, "Hf": 0.04, "Al": 0.0, "Mg": 0.0}, "lowest_empty_state_shares": {"O": 0.66, "Si": 0.22, "Hf": 0.04, "Al": 0.02, "Mg": 0.06}, "threshold_shift_V": -0.813, "largest_force_left_eV_per_angstrom": 0.498, "dopants": {"Al": {"effective_coordination_number": 4.13, "oxygen_bond_angstrom": 1.782, "share_of_its_oxygens_on_Si": 0.38, "share_of_its_oxygens_on_Hf": 0.56}, "Mg": {"effective_coordination_number": 4.32, "oxygen_bond_angstrom": 2.019, "share_of_its_oxygens_on_Si": 0.38, "share_of_its_oxygens_on_Hf": 0.5}}, "Si_O_Si_bridges": 44, "oxygens_on_one_Si": 9, "O_O_bonds": 0}, "structure_from_the_learned_potentials": {"cell_angstrom": [10.5, 10.5, 28.0], "elements": "O O O O O O Si O Si Si Si O O O O O Si Si Si O O O O O O Si Si Si O O O Si O O O O Si O O O O Si O O O O Si Si O O Si Si O O Si O O O O O Si Si Si Si O O O Si O O O Si O O Hf O O Hf O Hf O O O Hf O Hf O O O O Hf O Hf Hf Hf Hf O O O O O O Hf O O O Hf O Hf O O O O Hf O O Hf Hf O O O Hf O O Hf O Hf O O O Hf Hf O O O Hf Hf O O O O Hf O O O O Al Al O Mg Al O O O O O Mg Mg O O Mg Al", "tags": "101110011011010001010010011000100001011110010000100011110011111001010101211122122221221112212111211211222111121122221212211221122111221221112221111111111111111111", "positions_angstrom": [[7.763, 2.448, 9.87], [5.072, 6.774, 6.332], [5.245, 6.536, 10.075], [7.705, 4.547, 11.324], [0.693, 8.136, 11.681], [7.881, 7.636, 5.994], [1.552, 8.604, 6.337], [6.596, 8.529, 10.89], [4.536, 5.112, 9.472], [4.148, 9.952, 6.169], [7.617, 9.848, 11.159], [3.428, 4.524, 10.51], [2.979, 3.093, 6.239], [5.686, 10.045, 14.737], [3.766, 5.393, 8.061], [9.77, 1.144, 8.426], [4.413, 2.364, 6.47], [7.167, 10.29, 14.086], [8.202, 1.289, 8.83], [5.78, 4.078, 9.506], [1.189, 4.68, 7.821], [5.832, 3.13, 6.162], [3.931, 9.632, 12.534], [2.469, 7.542, 7.201], [9.342, 5.638, 5.273], [1.851, 7.452, 10.808], [3.019, 10.079, 11.288], [9.357, 4.074, 5.72], [6.7, 7.83, 8.186], [0.802, 9.751, 7.2], [1.27, 6.58, 9.612], [0.252, 5.694, 8.682], [4.373, 0.968, 5.622], [9.897, 6.681, 7.681], [2.63, 5.498, 5.738], [8.055, 6.674, 9.99], [3.447, 0.871, 8.623], [5.937, 2.921, 11.968], [0.423, 9.751, 9.676], [7.065, 6.01, 16.944], [9.769, 6.015, 11.956], [7.42, 2.819, 6.442], [1.883, 1.278, 8.44], [4.602, 2.777, 14.344], [0.444, 3.66, 5.632], [4.423, 2.023, 8.059], [1.805, 4.212, 6.364], [0.62, 0.262, 8.44], [8.169, 9.031, 14.349], [3.784, 10.035, 7.762], [9.432, 7.019, 6.141], [6.34, 7.835, 6.608], [6.914, 10.479, 12.442], [9.803, 4.828, 9.641], [6.652, 7.375, 9.721], [1.734, 4.386, 12.694], [8.34, 2.939, 5.034], [7.462, 1.465, 7.375], [4.48, 4.898, 12.896], [3.688, 0.608, 10.223], [5.542, 3.649, 13.404], [8.86, 5.508, 10.776], [3.092, 4.967, 12.041], [3.541, 6.37, 6.787], [8.438, 3.956, 7.118], [7.664, 10.475, 9.654], [2.795, 9.296, 5.464], [6.759, 3.435, 10.661], [5.598, 9.187, 6.044], [9.194, 9.764, 11.624], [0.24, 7.899, 5.598], [0.256, 9.636, 11.279], [7.811, 3.094, 20.948], [2.286, 2.047, 15.21], [2.308, 6.924, 18.898], [10.035, 3.596, 16.524], [7.81, 10.095, 20.948], [3.972, 1.34, 21.445], [9.908, 3.808, 13.756], [1.307, 6.589, 22.54], [7.854, 1.342, 22.905], [10.339, 6.591, 21.146], [10.338, 3.091, 21.148], [7.998, 3.004, 18.72], [2.601, 4.84, 22.916], [1.307, 3.089, 22.541], [1.359, 8.664, 18.776], [4.3, 7.542, 14.11], [8.004, 10.107, 17.848], [7.854, 4.841, 22.903], [6.561, 3.088, 22.535], [3.874, 8.308, 19.429], [9.224, 4.84, 21.433], [4.771, 2.964, 18.815], [5.298, 6.145, 18.126], [6.495, 9.91, 18.934], [0.161, 1.34, 22.961], [1.082, 5.592, 18.218], [6.404, 1.671, 19.001], [5.415, 1.339, 22.966], [6.535, 7.722, 18.74], [4.86, 10.122, 17.815], [1.307, 10.088, 22.541], [0.16, 4.841, 22.962], [2.561, 6.593, 20.959], [4.89, 4.879, 16.271], [0.491, 5.253, 16.412], [8.897, 4.85, 19.193], [8.894, 2.674, 15.089], [10.337, 10.089, 21.149], [10.36, 1.401, 14.738], [3.71, 1.344, 19.444], [5.085, 10.089, 21.153], [6.561, 6.588, 22.534], [2.602, 1.343, 22.917], [5.414, 8.338, 22.966], [2.979, 10.078, 18.767], [9.224, 1.34, 21.433], [0.847, 9.218, 14.397], [2.559, 3.094, 20.958], [7.812, 6.593, 20.948], [8.393, 6.685, 18.456], [4.271, 2.423, 17.002], [2.602, 8.342, 22.914], [3.974, 8.339, 21.443], [9.258, 8.325, 19.324], [9.844, 8.258, 15.145], [5.414, 4.839, 22.966], [7.853, 8.341, 22.902], [3.215, 10.035, 15.552], [9.996, 10.054, 18.478], [1.302, 0.271, 15.679], [0.16, 8.338, 22.963], [5.085, 3.089, 21.153], [9.611, 6.883, 16.813], [6.561, 10.088, 22.535], [9.225, 8.339, 21.432], [3.593, 6.916, 17.3], [6.297, 4.317, 18.742], [7.616, 1.215, 14.635], [5.086, 6.588, 21.151], [3.972, 4.839, 21.444], [2.559, 10.096, 20.959], [3.932, 4.959, 19.25], [6.817, 4.199, 14.281], [1.441, 0.478, 17.757], [3.482, 3.305, 15.674], [0.142, 5.284, 13.224], [2.819, 6.59, 11.833], [1.092, 2.77, 13.936], [4.147, 9.256, 14.323], [1.516, 0.099, 11.771], [2.324, 4.726, 15.562], [10.168, 9.647, 16.554], [9.304, 1.417, 19.249], [0.239, 6.376, 14.579], [3.685, 6.238, 15.444], [4.568, 7.659, 12.164], [2.902, 8.649, 10.43], [7.54, 3.17, 16.685], [4.773, 0.699, 16.144], [6.6, 4.542, 16.048]]}, "structure_after_r2SCAN": {"cell_angstrom": [10.5, 10.5, 28.0], "elements": "O O O O O O Si O Si Si Si O O O O O Si Si Si O O O O O O Si Si Si O O O Si O O O O Si O O O O Si O O O O Si Si O O Si Si O O Si O O O O O Si Si Si Si O O O Si O O O Si O O Hf O O Hf O Hf O O O Hf O Hf O O O O Hf O Hf Hf Hf Hf O O O O O O Hf O O O Hf O Hf O O O O Hf O O Hf Hf O O O Hf O O Hf O Hf O O O Hf Hf O O O Hf Hf O O O O Hf O O O O Al Al O Mg Al O O O O O Mg Mg O O Mg Al", "tags": "101110011011010001010010011000100001011110010000100011110011111001010101211122122221221112212111211211222111121122221212211221122111221221112221111111111111111111", "positions_angstrom": [[7.768, 2.434, 9.85], [5.072, 6.774, 6.332], [5.212, 6.531, 10.065], [7.821, 4.424, 11.358], [0.883, 8.154, 11.65], [7.881, 7.636, 5.994], [1.552, 8.604, 6.337], [6.689, 8.439, 10.874], [4.558, 5.094, 9.437], [4.148, 9.952, 6.169], [7.664, 9.814, 11.038], [3.422, 4.443, 10.396], [2.979, 3.093, 6.239], [5.526, 10.322, 14.42], [3.766, 5.393, 8.061], [9.77, 1.144, 8.426], [4.413, 2.364, 6.47], [6.998, 10.559, 13.777], [8.202, 1.289, 8.83], [5.869, 4.146, 9.417], [1.189, 4.68, 7.821], [5.832, 3.13, 6.162], [4.098, 9.521, 12.275], [2.469, 7.542, 7.201], [9.342, 5.638, 5.273], [1.931, 7.604, 10.594], [3.132, 10.116, 11.143], [9.357, 4.074, 5.72], [6.7, 7.83, 8.186], [0.802, 9.751, 7.2], [1.272, 6.654, 9.504], [0.252, 5.694, 8.682], [4.373, 0.968, 5.622], [9.897, 6.681, 7.681], [2.63, 5.498, 5.738], [7.91, 6.412, 9.778], [3.447, 0.871, 8.623], [5.836, 2.996, 11.812], [0.468, 9.941, 9.847], [6.602, 6.532, 16.514], [9.502, 6.37, 11.898], [7.42, 2.819, 6.442], [1.883, 1.278, 8.44], [4.662, 2.748, 14.182], [0.444, 3.66, 5.632], [4.423, 2.023, 8.059], [1.805, 4.212, 6.364], [0.62, 0.262, 8.44], [7.873, 9.22, 14.107], [3.784, 10.035, 7.762], [9.432, 7.019, 6.141], [6.34, 7.835, 6.608], [6.867, 10.662, 12.134], [9.908, 4.842, 9.746], [6.629, 7.327, 9.689], [1.522, 4.725, 12.405], [8.34, 2.939, 5.034], [7.462, 1.465, 7.375], [4.286, 4.898, 12.791], [3.845, 0.689, 10.171], [5.447, 3.729, 13.223], [8.821, 5.514, 10.751], [2.989, 5.073, 11.824], [3.541, 6.37, 6.787], [8.438, 3.956, 7.118], [7.65, 10.432, 9.535], [2.795, 9.296, 5.464], [6.784, 3.451, 10.596], [5.598, 9.187, 6.044], [9.173, 9.625, 11.532], [0.24, 7.899, 5.598], [0.348, 9.726, 11.622], [7.714, 3.499, 20.402], [2.304, 2.196, 14.617], [2.092, 7.347, 18.404], [9.559, 3.818, 16.522], [7.713, 10.5, 20.402], [3.875, 1.745, 20.899], [9.821, 4.546, 13.943], [1.21, 6.994, 21.994], [7.758, 1.747, 22.359], [10.242, 6.996, 20.6], [10.241, 3.496, 20.602], [8.008, 3.469, 18.174], [2.505, 5.245, 22.37], [1.21, 3.494, 21.994], [1.248, 9.116, 18.286], [4.285, 7.583, 13.938], [7.985, 10.496, 17.24], [7.757, 5.246, 22.357], [6.465, 3.494, 21.989], [3.782, 8.635, 18.848], [9.127, 5.245, 20.886], [4.693, 3.398, 18.309], [5.086, 6.779, 17.917], [6.445, 10.487, 18.353], [0.064, 1.745, 22.415], [0.908, 5.992, 17.699], [6.347, 2.097, 18.458], [5.318, 1.744, 22.42], [6.433, 8.286, 18.378], [4.76, 10.514, 17.245], [1.211, 10.494, 21.995], [0.063, 5.246, 22.416], [2.464, 6.998, 20.413], [4.529, 4.974, 15.711], [0.075, 5.49, 16.069], [8.799, 5.322, 18.694], [8.561, 3.106, 14.79], [10.24, 10.494, 20.603], [10.193, 1.981, 14.512], [3.662, 1.707, 18.932], [4.988, 10.494, 20.607], [6.464, 6.993, 21.988], [2.505, 1.748, 22.371], [5.317, 8.743, 22.42], [2.903, 10.514, 18.177], [9.128, 1.745, 20.887], [0.196, 9.825, 13.416], [2.462, 3.499, 20.411], [7.715, 6.998, 20.402], [8.14, 7.132, 18.023], [3.938, 2.65, 16.674], [2.505, 8.747, 22.368], [3.877, 8.744, 20.897], [9.187, 8.692, 18.746], [9.618, 8.544, 14.659], [5.317, 5.244, 22.42], [7.757, 8.746, 22.356], [2.939, 10.112, 15.018], [9.939, 10.452, 17.926], [1.148, 0.602, 15.031], [0.063, 8.743, 22.416], [4.988, 3.494, 20.607], [9.218, 7.083, 16.247], [6.464, 10.493, 21.989], [9.128, 8.744, 20.886], [3.409, 7.231, 16.845], [6.18, 4.821, 18.259], [7.538, 1.483, 14.259], [4.989, 6.994, 20.605], [3.875, 5.244, 20.898], [2.462, 10.501, 20.412], [3.789, 5.358, 18.772], [6.703, 4.461, 13.975], [1.32, 0.855, 17.126], [3.358, 3.547, 15.311], [0.15, 5.808, 13.031], [2.963, 6.687, 11.523], [0.972, 3.384, 13.938], [4.134, 9.296, 14.069], [1.759, 0.194, 11.75], [1.936, 4.758, 15.202], [10.236, 9.784, 15.995], [9.225, 1.791, 18.717], [0.435, 6.909, 14.343], [3.315, 6.38, 15.116], [4.696, 7.602, 12.043], [2.931, 8.789, 10.143], [7.155, 3.528, 16.266], [4.473, 1.116, 15.517], [6.26, 4.966, 15.73]]}, "run_times": ["melt and quench of 2 cells with the learned potential PET-MAD, 64 runs (162 atoms): 2,383 to 5,736 s each on 4 vCPUs (AMD EPYC, Intel Xeon).", "r²SCAN relaxation, 128 runs (162 atoms): 90 to 1,083 s each on 16 vCPUs (AMD EPYC, Intel Xeon).", "HSE06 single point, 4 runs (162 atoms): 473 to 665 s each on 16 vCPUs (AMD EPYC, Intel Xeon)."]}